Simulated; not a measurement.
{"formula": "Cs2PbO2", "space_group": "P-1", "property": "refractive index and optical absorption", "method": {"name": "r²SCAN+rVV10 by independent particles, moved to HSE06's gap, without excitons, local fields, phonons or spin–orbit coupling", "program": "dft", "known_error": "In our tests on 54 crystals with direct gaps over 1.2 eV, it missed the refractive index measured below the gap by 3% on average, while Abbe numbers were about a quarter too high, and absorption near the edge was often only half the measured."}, "notes": ["If p, d or f levels of Pb form a band edge, spin–orbit coupling mixes them, which can brighten a weak or forbidden transition, though not one that parity forbids, and can shrink the spread between polarisations.", "The onsets share the error of HSE06's gap. In our tests on 150 semiconductors to which it gave 1 to 4 eV, HSE06 missed the measured gap by 0.3 eV on average, and was up to about 1 eV too narrow in ionic ones.", "Coordinates of k are in the reciprocal axes of the conventional cell.", "The remaining notes are on the crystal's structure and ground state.", "The gap in r²SCAN+rVV10 is typically 20 to 30% too narrow, by our tests."], "structure": {"cell": {"a": 7.798, "b": 8.022, "c": 10.778, "alpha": 77.19, "beta": 70.15, "gamma": 60.8}, "sites": [["Cs", "2i", -0.0023, 0.2501, 0.497], ["Cs", "2i", 0.012, 0.0545, 0.1774], ["Cs", "2i", 0.4643, 0.9278, 0.8616], ["Cs", "2i", 0.4947, 0.4424, 0.8132], ["Pb", "2i", 0.0349, 0.5575, 0.1259], ["Pb", "2i", 0.4918, 0.2001, 0.5293], ["O", "2i", 0.1919, 0.3161, 0.9904], ["O", "2i", 0.2074, 0.7086, 0.0264], ["O", "2i", 0.2921, 0.9135, 0.3591], ["O", "2i", 0.3344, 0.015, 0.6222]], "relaxed_in": "r²SCAN+rVV10", "starting_structure": "a calculated one from the Materials Project"}, "values": {"refractive_index_at_long_wavelengths": 1.98, "electronic_permittivity": 3.93, "refractive_index_at_589_nm": 2.08, "refractive_index_at_589_nm_by_polarisation": {"at 46° from b": 2.05, "at 44° from c": 2.06, "at 25° from a": 2.12}, "birefringence_at_long_wavelengths": 0.06, "birefringence_at_589_nm": 0.073, "abbe_number": null, "onset_of_direct_absorption_at_1_per_μm_eV": 3.18, "onset_above_band_gap_eV": 0.48, "onset_of_direct_absorption_at_10_per_μm_eV": 3.74, "direct_absorption_at_589_nm_per_μm": 0, "efficiency_of_an_ideal_solar_cell_0.5_μm_thick_by_direct_absorption_percent": 3.0}, "ground_state": {"method": "r²SCAN+rVV10", "program": "dft", "energy_above_hull_meV_per_atom": 0, "magnetic_order": "none"}, "notes_on_the_results": {"notes": ["Every transition is moved up by 0.61 eV, which makes the least direct gap 2.70 eV, as in HSE06. That is also its band gap.", "The transition across r²SCAN+rVV10's least direct gap, at the zone-boundary point k = (0.5, 0, 0.5), is forbidden or nearly so: its Kane energy 2|p|²/m is under 0.01 eV. The first transition at that point whose mean Kane energy is 1 eV or more lies 1.78 eV higher.", "Direct absorption that is under 1 per μm, but can still matter in a thick piece, begins at the least direct gap of 2.70 eV.", "Some polarisation reaches 1 per μm at 3.08 eV, and at 3.43 eV all of them do, a spread of 0.35 eV. The first polarisation lies at 47° from c and the last at 35° from c, 80° apart.", "Up to 10 eV, the mean ε₂, smoothed, has peaks of 3.3 at 4.3 eV and 4.0 at 5.7 eV.", "The mean index rises by 0.0820 from 656 to 486 nm, for an Abbe number of 13.1, which doesn't count, since the crystal absorbs at or near those wavelengths.", "Sunlight (AM1.5G) offers 4.0 mA/cm² above the band gap of 2.70 eV, of which a film 500 nm thick on a mirror, with no reflection at its front, absorbs 1.4. With only the radiative loss of a perfect absorber with that gap, a film's efficiency would be 3.0%."]}, "run_times": {"this_property": ["HSE06 single point with band energies (20 atoms, 18 k-points, bands at 6 k-points): 27 s on 32 vCPUs (AMD EPYC).", "r²SCAN+rVV10 single point with independent-particle optics, 2 runs (20 atoms, 32 k-points): 27 s (1 k-point for the optics, 37 empty bands) and 5.4 min (99 empty bands) on 16 vCPUs (AMD EPYC).", "Together these used 1.8 vCPU-hours."]}}